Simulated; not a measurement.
{"formula": "VSi2", "space_group": "P6_422", "property": "dilute substitutional solute", "of": {"solute": "Ga"}, "method": {"name": "r²SCAN supercell, relaxed in a fixed cell and corrected for its strain", "program": "dft", "known_error": "In pure non-magnetic metals, plain r²SCAN missed 22 measured heats of solution by 0.13 eV on average and up to 0.5, 32 changes of volume by 0.6 Å³ and up to 3.8, with transition metals' the worst, and 18 bindings with a vacancy by 0.07 eV and up to 0.2, and all three heats at saturation were 0.3 to 0.7 eV too high; no compound was checked; no magnet was checked in this functional."}, "notes": ["One atom of Ga took the place of one of Si or V in a ferromagnetic supercell of 72 atoms that repeats every 10.1 Å, and the atoms were relaxed in the fixed cell. Each of two unlike sites was calculated.", "No site between the atoms was calculated. Each relaxation kept its starting symmetry, so a lower form with less would have been missed. Zero-point motion and the entropy of vibrations are left out."], "caution": "The crystal's structure or ground state is in some doubt; see the notes after the results.", "values": {"replaces": "Si", "heat_of_solution_from_its_element_eV": 0.3, "chemical_potential_of_the_replaced_atom_for_that_heat_from_its_element_eV": -0.29, "heat_of_solution_at_saturation_eV": 0.41, "change_of_volume_Å3_per_solute_atom": 3.1}, "structure": {"cell": {"a": 4.53, "c": 6.325}, "sites": [["V", "3c", 0.5, 0, 0], ["Si", "6i", 0.1626, 0.3252, 0]], "relaxed_in": "r²SCAN", "starting_structure": "a measured one from the Crystallography Open Database"}, "ground_state": {"method": "r²SCAN", "program": "dft", "energy_above_hull_meV_per_atom": 0, "magnetic_order": "ferromagnetic", "kind_of_order_is_decided_in_this_method": false}, "notes_on_the_results": {"notes": ["Its heat of solution on Si is 0.30 eV, counted from α-Ga (space group Cmce). That is for the growth of the host that favours the solute most, with a chemical potential, counted from the element at 0 K, of −0.29 eV for Si, in equilibrium with solid V₆Si₅ from the Materials Project. It would be 2.84 eV on V, in the growth that favours each. So those differences aren't site preferences. In a growth in which the host is poorest in Si, the Ga prefers the site of Si to that of V by 3.13 eV. In a growth in which the host is poorest in V, the Ga prefers the site of Si to that of V by 2.24 eV. At saturation the heat on Si is 0.41 eV, with chemical potentials, counted from the elements at 0 K, of −0.10 eV for Ga and −0.28 eV for Si, in equilibrium with solid V₂Ga₅ from the Materials Project and solid V₅Si₃ from the Materials Project. The higher that is, the less dissolves.", "Relaxing moves the nearest atoms: 5 Si by 0.01 Å outwards on average; 5 V by 0.04 Å outwards on average. By the cell's stress and the host's bulk modulus, each atom of Ga would swell the crystal by 3.1 Å³, or 24% of a mean atom's volume. No moment was put on the solute.", "The remaining notes are on the crystal's structure and ground state.", "The magnetic order is undecided, since the lowest states are too close to rank with confidence. DFT often gives a metal weak moments that the real one lacks, so this one's may not be real."]}, "run_times": {"this_property": ["Choice of a supercell: 2 s on 16 vCPUs (AMD EPYC).", "r²SCAN single point, 8 runs: from 62 s (9 atoms, 1,536 k-points, spin-polarised) to 3.6 min (72 atoms, 192 k-points) on 16 vCPUs (AMD EPYC), summing to 18 min.", "r²SCAN relaxation in a fixed cell, 8 runs (72 atoms, 3×3×3 k-mesh, spin-polarised): from 2.1 min to 3.8 min (both of those: 5 steps) on 16 vCPUs (AMD EPYC), summing to 25 min.", "Together these used 11 vCPU-hours.", "Its runs, timed or not, include those on the perfect crystal, but not any shared ones behind its elements' energies and its competing phases."]}}